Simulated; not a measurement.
{"material": "amorphous Mo₅₇W₄₃", "nominal_atomic_percent": {"Mo": 57.0, "W": 43.0}, "how_its_cells_were_made": "The learned potential PET-MAD-S 1.6 cooled 6 melts of about 100 atoms (starting temperature 2600 to 2900 K) at 21 to 190 K/ps, with its pressure corrected to DFT's, to 45% of their starting temperature, and then to 300 K in a few ps. VASP, in r²SCAN at one k-point, without spin, then relaxed each glass's atoms and volume at 0 K. So fast a quench leaves more disorder than a real glass has, and the composition may really crystallise or unmix.", "cell": "Number 1 of 6. One cell's values scatter about the glass's.", "atoms_in_the_cell": {"Mo": 57, "W": 43}, "structure": {"method": "A learned potential's quench, relaxed in r²SCAN by VASP.", "cubic_cell_side_angstrom": 11.751, "positions_angstrom": {"Mo": [[7.97, 2.19, 3.02], [0.57, 7.79, 3.91], [6.08, 3.41, 4.88], [5.93, 6.36, 3.87], [4.55, 9.28, 0.92], [4.1, 10.69, 5.08], [0.62, 2.3, 5.09], [4.22, 7.17, 8.16], [7.2, 8.13, 2.04], [7.17, 2.23, 0.38], [10.67, 0.53, 9.0], [3.8, 11.65, 2.44], [6.8, 6.19, 8.25], [6.4, 8.67, 8.69], [8.77, 5.36, 3.23], [2.77, 3.51, 10.12], [5.85, 2.15, 9.7], [8.63, 6.69, 0.52], [3.79, 1.85, 4.58], [3.61, 7.8, 4.99], [6.04, 11.15, 9.09], [1.6, 10.93, 8.92], [9.51, 0.37, 1.75], [10.34, 1.86, 11.55], [5.31, 2.1, 2.15], [0.5, 3.47, 0.38], [1.32, 2.15, 7.88], [3.38, 6.73, 10.76], [4.78, 5.29, 6.3], [5.97, 6.88, 11.19], [11.32, 5.68, 1.55], [2.42, 6.05, 3.45], [2.42, 11.13, 0.11], [0.59, 0.85, 1.71], [5.42, 0.9, 6.84], [8.64, 10.06, 9.13], [10.29, 6.34, 5.51], [0.08, 4.94, 4.06], [0.98, 5.92, 10.6], [10.93, 7.9, 11.35], [4.95, 4.27, 0.08], [2.61, 4.06, 5.51], [0.13, 11.55, 6.61], [11.16, 10.97, 11.15], [7.99, 1.29, 5.59], [6.89, 10.45, 6.26], [4.03, 2.89, 7.46], [11.22, 10.15, 3.98], [2.62, 9.34, 3.03], [8.76, 2.78, 9.7], [1.55, 6.49, 6.2], [7.4, 4.75, 10.49], [10.08, 7.77, 2.57], [2.11, 2.78, 2.76], [9.5, 10.67, 6.47], [2.19, 5.08, 8.26], [5.22, 0.11, 11.59]], "W": [[10.76, 2.95, 2.75], [2.7, 0.49, 6.65], [1.79, 8.08, 8.36], [8.23, 8.15, 4.59], [8.39, 10.69, 3.72], [11.23, 6.53, 8.35], [4.05, 9.95, 7.56], [4.03, 9.48, 10.08], [8.78, 7.42, 9.77], [11.27, 8.59, 6.3], [6.06, 0.39, 4.12], [6.74, 4.9, 1.74], [3.62, 0.68, 9.4], [8.17, 0.21, 10.88], [1.11, 1.32, 10.54], [0.32, 9.85, 1.54], [1.58, 0.02, 4.05], [9.15, 3.86, 0.94], [3.2, 1.98, 0.45], [7.09, 3.4, 7.48], [8.76, 7.93, 7.21], [2.5, 4.89, 0.93], [10.2, 5.19, 10.68], [6.78, 9.41, 11.21], [11.12, 9.31, 8.82], [10.4, 0.81, 4.4], [6.01, 7.99, 6.16], [11.71, 4.35, 6.71], [6.8, 11.19, 1.68], [9.21, 4.95, 7.9], [1.83, 9.57, 5.93], [1.5, 8.89, 10.85], [4.88, 4.77, 9.18], [9.42, 3.63, 5.13], [1.61, 7.45, 1.26], [9.17, 9.66, 0.69], [10.1, 2.14, 7.11], [11.56, 3.54, 9.3], [8.01, 0.76, 8.12], [5.6, 9.29, 3.56], [7.58, 5.66, 5.69], [4.28, 4.32, 3.08], [4.42, 6.86, 1.77]]}}, "density": {"method": "The volume that VASP's r²SCAN gave after the learned potential's quench.", "known_error": "Against 31 measured amorphous metals it was 3% high on average, and its root-mean-square error in a change was 9%.", "g_per_cm3": 13.7}, "resistivity": {"method": "Calculated by the Kubo–Greenwood formula, in r²SCAN without spin, by our plane-wave PAW DFT code, at 500 eV on a shifted 3×3×3 mesh. The formula's delta function is broadened to a half-width of 0.1 eV at 1/e of its height. The conductivity is averaged over the axes. The structure is VASP's relaxed one, with no thermal motion, so the temperature enters only by the Fermi function. Spin–orbit coupling, localisation beyond the cell, and a real sample's impurities, voids and surfaces are left out.", "known_error": "It narrowly missed our bar on 93 measured amorphous metals with under 40% of Mn, Fe and Co. It was about 10% low on average, and the root-mean-square error of the logarithm was 26% (32% among films), against 53% for one constant. By a split made afterwards, the 71 that are based on transition metals give 21% against 28%, with 83% of clearly different pairs in the right order, where our bar is 85%. All ten that measure over 300 µΩ cm came out at 0.4 to 0.7 of that. Only one of the 93 held nitrogen, and none was a boride or phosphide of an early transition metal.", "cautions": ["Some of these results are doubtful; see the notes after them."], "at_300_k_microohm_cm": 109.0, "at_other_broadenings_microohm_cm": {"0.05 eV": 110.0, "0.2 eV": 107.0, "0.4 eV": 106.0}, "notes_on_the_results": {"cautions": ["In this cell, Bragg reflections are stronger than in most of our glasses, and such partial order can lower the resistivity.", "Among the checked alloys that were calculated at 100 to 200 µΩ cm, one constant did as well as this method (22%), so a small difference from another such alloy may not be real."]}}, "density_of_states": {"method": "Our sums over the same levels, in r²SCAN without spin, by our plane-wave PAW DFT code, each broadened by exp(−x²/s²) with s = 0.15 eV, and counting both spins.", "known_error": "It wasn't checked against measurements. A measured Sommerfeld coefficient is larger than the bare one, by the electrons' coupling to vibrations and spins.", "at_the_fermi_level_per_ev_and_atom": 0.76}, "run_times": ["r²SCAN ground state and Kubo–Greenwood sums in our DFT code (100 atoms): 329 s on 16 vCPUs (AMD EPYC)."]}